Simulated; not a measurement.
{"formula": "Tl3NpPu2Se6", "space_group": "C2/m", "property": "a calculation that gave no result", "of": {"calculation": "a calculation of field gradients", "settings": {"element": "Se", "spin_orbit": false}}, "method": {"name": "a calculation of field gradients, for the crystal as relaxed in r²SCAN+rVV10", "program": "dft"}, "notes": ["The remaining notes are on the crystal's structure and ground state.", "A partly filled 5f shell has several states in r²SCAN, and a calculation can end in one that is up to 0.1 eV per atom above the lowest, with another gap and another ranking of the magnetic orders.", "The ground state's moments on neptunium and plutonium are the spins alone, without the orbital moments that spin–orbit coupling brings. The real moments on neptunium and plutonium, and their order, may be quite different, or they may vanish.", "r²SCAN+rVV10 can choose the wrong magnetic order, or give one to a crystal that really has none."], "caution": "The crystal's structure or ground state is in some doubt; see the notes after the results.", "structure": {"cell": {"a": 7.361, "b": 12.861, "c": 7.994, "beta": 108.11}, "sites": [["Tl", "2a", 0, 0, 0], ["Tl", "4g", 0, 0.3333, 0], ["Np", "2d", 0, 0.5, 0.5], ["Pu", "4h", 0, 0.1668, 0.5], ["Se", "4i", 0.2342, 0, 0.7085], ["Se", "8j", 0.2371, 0.3328, 0.7091]], "relaxed_in": "r²SCAN+rVV10", "starting_structure": "a calculated one from the Alexandria database"}, "notes_on_the_results": {"notes": ["The electrons settled in another state when they were calculated again.", "The remaining notes are on the crystal's structure and ground state.", "The magnetic order is undecided, since the lowest states are too close to rank with confidence.", "r²SCAN puts the filled 5f levels of neptunium and plutonium too high and the empty ones too low, so the real gap may be much wider than r²SCAN's. The ground state leaves out spin–orbit coupling, which may narrow or close its gap."]}, "run_times": {"this_calculation": ["r²SCAN+rVV10 single point with electric field gradients, 3 runs (24 atoms, 54 k-points, spin-polarised): 10 to 32 min each on 16 vCPUs, summing to 53 min."], "relaxation_and_ground_state": ["The learned potential PET-OMat, first guess at the structure, which DFT may not use (12 atoms): 9 s on 4 vCPUs (AMD EPYC).", "r²SCAN+rVV10 single point, 6 runs (12 atoms, spin-polarised): from 68 s (36 k-points, light settings) to 14 min (30 k-points) on 4 vCPUs, summing to 27 min.", "r²SCAN+rVV10 single point, 9 runs (spin-polarised): from 2.4 min to 8.1 min (both of those: 24 atoms, 20 k-points, light settings) on 16 vCPUs, summing to 45 min.", "r²SCAN+rVV10 relaxation, with its SCF unconverged, 5 runs (spin-polarised): from 2.4 min (12 atoms, 108 k-points) to 6.7 min (24 atoms, 30 k-points) on 16 vCPUs, summing to 20 min.", "r²SCAN+rVV10 relaxation, 2 runs (12 atoms, spin-polarised): 14 min (108 k-points, 4 steps) and 20 min (4×4×4 k-mesh, 8 steps) on 16 vCPUs (AMD EPYC).", "r²SCAN+rVV10 relaxation, 3 runs (spin-polarised): from 21 min (24 atoms, 30 k-points, 6 steps) to 60 min (24 atoms, 54 k-points, 6 steps) on 32 vCPUs (Intel Xeon), summing to 1.7 h.", "r²SCAN+rVV10 single point, with its SCF unconverged, 3 runs (24 atoms, 18 k-points, spin-polarised, light settings): 1.8 to 2.3 min each on 16 vCPUs (AMD EPYC), summing to 6.2 min.", "r²SCAN+rVV10 single point with band energies, 5 runs (24 atoms, spin-polarised): from 9.6 min (54 k-points, bands at 75 k-points) to 18 min (54 k-points, bands at 5 k-points) on 16 vCPUs, summing to 62 min.", "r²SCAN+rVV10 single point with band energies (24 atoms, 54 k-points, bands at 75 k-points, spin-polarised): 6.2 min on 32 vCPUs (AMD EPYC).", "r²SCAN+rVV10+SOC single point with band energies (24 atoms, 24 k-points, bands at 9 k-points): 48 min on 16 vCPUs (Intel Xeon).", "Together these used 118 vCPU-hours."]}}